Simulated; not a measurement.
{"formula": "SrGa2O4", "space_group": "P2_1/c", "property": "refractive index and optical absorption", "method": {"name": "r²SCAN by independent particles, moved to HSE06's gap, without excitons, local fields, phonons or spin–orbit coupling", "program": "dft", "known_error": "In our tests on 54 crystals with direct gaps over 1.2 eV, it missed the refractive index measured below the gap by 3% on average, while Abbe numbers were about a quarter too high, and absorption near the edge was often only half the measured."}, "notes": ["The remaining notes are on the crystal's structure and ground state.", "The gap in r²SCAN is typically 20 to 30% too narrow, by our tests."], "values": {"refractive_index_at_long_wavelengths": 1.75, "electronic_permittivity": 3.06, "refractive_index_at_589_nm": 1.78, "refractive_index_at_589_nm_by_polarisation": {"at 9° from a": 1.76, "along b": 1.78, "nearly perpendicular to the ab plane": 1.78}, "birefringence_at_long_wavelengths": 0.021, "birefringence_at_589_nm": 0.022, "abbe_number": 42, "onset_of_direct_absorption_at_1_per_μm_eV": 4.64, "onset_above_band_gap_eV": 0.11, "onset_of_direct_absorption_at_10_per_μm_eV": 5.48, "direct_absorption_at_589_nm_per_μm": 0, "efficiency_of_an_ideal_solar_cell_0.5_μm_thick_by_direct_absorption_percent": 0.0}, "structure": {"cell": {"a": 8.119, "b": 10.752, "c": 12.002, "beta": 131.05}, "sites": [["Sr", "4e", 0.2035, 0.1532, 0.1994], ["Sr", "4e", 0.2208, 0.6089, 0.2256], ["Ga", "4e", 0.1683, 0.1144, 0.905], ["Ga", "4e", 0.2585, 0.6142, 0.9296], ["Ga", "4e", 0.3486, 0.1371, 0.5677], ["Ga", "4e", 0.4025, 0.6348, 0.593], ["O", "4e", 0.0829, 0.5353, 0.7498], ["O", "4e", 0.1056, 0.2413, 0.4542], ["O", "4e", 0.1852, 0.7164, 0.4163], ["O", "4e", 0.2449, 0.5197, 0.0524], ["O", "4e", 0.3165, 0.0266, 0.0794], ["O", "4e", 0.3144, 0.1165, 0.8355], ["O", "4e", 0.4524, 0.135, 0.472], ["O", "4e", 0.4637, 0.7176, 0.7516]], "relaxed_in": "r²SCAN", "starting_structure": "a calculated one from the Materials Project"}, "ground_state": {"method": "r²SCAN", "program": "dft", "energy_above_hull_meV_per_atom": 0, "magnetic_order": "none"}, "notes_on_the_results": {"notes": ["Every transition is moved up by 1.11 eV, which makes the least direct gap 4.53 eV, as in HSE06. That is also its band gap.", "The transition across r²SCAN's least direct gap, at Γ, is allowed: its Kane energy 2|p|²/m is 1.11 eV, as a mean over polarisations.", "Some polarisation reaches 1 per μm at 4.54 eV, and at 5.02 eV all of them do, a spread of 0.48 eV. The first polarisation lies along b and the last at 29° from c, 90° apart.", "Up to 12 eV, the mean ε₂, smoothed, has a peak of 3.0 at 10.5 eV.", "The onsets share the error of HSE06's gap. In our tests on crystals other than halides to which it gave 4 to 6 eV, HSE06 missed 14 measured band gaps by 0.4 eV on average, nearly always too narrow, and 28 edges of absorption by as much, either way."]}, "run_times": {"this_property": ["HSE06 single point with band energies (56 atoms, 8 k-points, bands at 2 k-points): 54 s on 32 vCPUs (AMD EPYC).", "r²SCAN single point with independent-particle optics, 2 runs (56 atoms, 24 k-points): 38 s (1 k-point for the optics, 128 empty bands) and 26 min (208 empty bands) on 16 vCPUs (AMD EPYC).", "Together these used 7.5 vCPU-hours."]}}